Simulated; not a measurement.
{"formula": "YPd2Sb", "space_group": "Fm-3m", "property": "optical response and colour of a metal", "method": {"name": "r²SCAN", "program": "dft", "known_error": "In our tests on 21 metals, its reflectance near 633 nm missed the measured one by 4 percentage points in the median, but by 19 to 28 in copper, TiN and AuAl₂, and in an earlier test by 38 in VN."}, "notes": ["The spectrum is that of independent particles, without local fields or spin–orbit coupling. The free electrons' damping isn't calculated, but taken as 0.1 eV. The transitions between bands are smeared by 0.1 eV, and their lifetimes, which would smooth peaks and dips, are left out.", "A reflectance is a flat surface's at normal incidence, and the colour is that of its mirror reflection in daylight. They and ε are means over polarisations. The film is free-standing and has that mean ε, and the sunlight is AM1.5G. The sphere is far smaller than the wavelength, and a value for a range is a mean over photon energy. The dip is the lowest clear local minimum from 390 to 750 nm, and its place is only rough.", "The lowest plasmon is taken as the first energy at which ε₁ rises through zero with an ε₂ under 2, or under 5 if that zero is sharp. The strongest peak of energy loss can lie far higher. Over 8 eV ε₁ often grazes zero, so the plasmon can be many eV wide, and another zero could have counted. Its energy hasn't been tested against measurement."], "structure": {"cell": {"a": 6.773}, "sites": [["Y", "4a", 0, 0, 0], ["Pd", "8c", 0.25, 0.25, 0.25], ["Sb", "4b", 0.5, 0.5, 0.5]], "relaxed_in": "r²SCAN", "starting_structure": "a calculated one from the Materials Cloud three-dimensional crystals database, as copied in the data set Massive Atomic Diversity"}, "values": {"unscreened_plasma_energy_of_free_electrons_eV": 3.49, "lowest_plasmon_eV": 12.71, "interband_onset_eV": null, "reflectance_percent": {"450 nm": 35, "550 nm": 58, "633 nm": 62, "650 nm": 60}, "permittivity_at_633_nm": {"ε1": -5.0, "ε2": 26}, "dip_in_reflectance": {"wavelength_nm": 390, "reflectance_percent": 29}, "interband_ε2": {"0.5 eV": 20, "0.75 eV": 16, "1 eV": 17, "1.25 eV": 22, "1.5 eV": 26, "2 eV": 24, "3 eV": 6.7, "5 eV": 11}, "plasmonic_quality_−ε1/ε2_at_633_nm": 0.19, "colour_CIELAB": {"L*": 80, "a*": 1, "b*": 23, "C*": 23}, "sunlight_absorbed_by_an_opaque_piece_percent": 49, "daylight_through_a_10_nm_film_percent": 32, "absorption_of_a_small_sphere_in_water_um2_per_um3": {"400 to 700 nm": 21, "700 to 1350 nm": 4.1}, "mean_interband_ε2_from_800_to_2500_nm": 20}, "ground_state": {"method": "r²SCAN", "program": "dft", "energy_above_hull_meV_per_atom": 120, "magnetic_order": "none"}, "notes_on_the_results": {"notes": ["The mean ε₁ first rises through zero at 0.71 eV, but with an ε₂ of 20 that is too damped to count as a plasmon. The lowest zero that is sharp, or has little loss, is the plasmon at 12.71 eV.", "Up to 8 eV, the mean ε₂ of the transitions between bands has local peaks of 31 at 1.7 eV and 13 at 4.1 eV. It is already over 1 at 0.3 eV, the lowest energy that is looked at, so no onset is given. A clear window, in which it stays under 1 just above the plasmon, is looked for only where the plasmon lies under 5 eV.", "Between 0.5 and 5 eV, a small sphere of it in water absorbs with its most prominent peak at 2.44 eV, where its cross-section for each volume is 29 μm² per μm³ and ε is −1.7 + 8.6i. By 5 eV that cross-section has risen further, to 41. The sphere's plasmon needs ε₁ near −3.5 and a small ε₂."]}, "run_times": {"this_property": ["r²SCAN single point with independent-particle optics (4 atoms, 9×9×9 k-mesh, 39 empty bands): 81 s on 4 vCPUs (AMD EPYC)."]}}